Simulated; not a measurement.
{"formula": "CdInSbTe", "space_group": "R3m", "property": "point defect", "of": {"defect": "Cd on In's site"}, "method": {"name": "r²SCAN+rVV10 supercell at one k-point, searched from several starting structures in PBEsol, corrected for its size, and set against HSE06's band edges", "program": "VASP 6.6.1, with our DFT code for the band edges and the permittivity, and pydefect 0.10.1 for the correction", "known_error": "This sort of defect wasn't checked systematically, but donors' levels deeper than 0.1 eV were 0.4 eV from measured ones on average, and anion vacancies' 0.6 eV; formation energies were 0.5 eV off for Schottky and Frenkel pairs, nearly all in halides, and a like calculation of neutral oxygen vacancies was 0.8 eV off."}, "notes": ["Only the nearest neighbours are listed, so longer bonds may be left out.", "The remaining notes are on the crystal's structure and ground state.", "The ground state's two gaps alone don't show whether spin–orbit coupling has inverted the bands.", "Without spin–orbit coupling, a narrow gap in r²SCAN+rVV10 of a compound of Sb, Te, Hg or Tl can be too wide as well as too narrow.", "With spin–orbit coupling a gap in r²SCAN+rVV10 is usually too narrow, unless the bands are inverted, so it needn't be nearer the real one than the gap without."], "caution": "Some of these results are doubtful; see the notes after them.", "values": {"host_band_gap_eV": 0.81, "stable_charges": [0, -1], "transition_levels": [{"charges": "0/-1", "above_valence_band_eV": 0.03, "below_conduction_band_eV": 0.78, "kind": "shallow acceptor"}], "formation_energy_with_fermi_level_at_valence_band_top_eV": {"0": 0.71, "-1": 0.75}, "formation_energy_with_fermi_level_in_mid_gap_eV": 0.34, "growth_for_these_energies": {"favours_the_defect": "most", "chemical_potentials_from_elements_at_0_K_eV": {"Cd": 0.0, "In": -0.24}, "in_equilibrium_with": ["the phases into which the crystal would decompose, in its place", "solid InSb from the Materials Project", "solid CdSb from the Materials Project"]}, "opposite_growth": {"chemical_potentials_from_elements_at_0_K_eV": {"Cd": -0.16, "In": -0.01}, "in_equilibrium_with": ["the phases into which the crystal would decompose, in its place", "solid CdTe from the Materials Project", "solid InTe (structure by analogy)"], "adds_to_formation_energy_eV": 0.39}}, "structure": {"cell": {"a": 4.605, "c": 22.666}, "sites": [["Cd", "3a", 0, 0, 0], ["In", "3a", 0, 0, 0.4961], ["Sb", "3a", 0, 0, 0.123], ["Te", "3a", 0, 0, 0.6217]], "relaxed_in": "r²SCAN+rVV10", "starting_structure": "a calculated one, made by putting other elements into a structure from the Materials Project or the Crystallography Open Database and relaxing it with the learned potential PET-OMat"}, "ground_state": {"method": "r²SCAN+rVV10", "program": "our DFT code", "energy_above_hull_meV_per_atom": 17, "magnetic_order": "none"}, "notes_on_the_results": {"notes": ["Charges from +1 to −1 were calculated, in a supercell of 48 atoms whose images lie 12.2 Å apart. There, at one mean-value k-point, away from Γ, VASP relaxed eight defect structures with PBEsol, and then, with r²SCAN+rVV10, the best at each charge that the defect held. A relaxation stops, often at its first step in the second functional, once it is predicted to gain under 4 meV more in the first or 8 meV in the second, and that gain is counted. One that runs out of steps may have up to 50 meV left. The size correction (after Kumagai and Oba) uses a static permittivity of 13.3 to 13.8 by axis. Across a direct gap of only 0.54 eV that permittivity may be too large, and so the correction too small.", "Aligned by the mean electrostatic potential, HSE06's valence-band top lies 0.15 eV below r²SCAN+rVV10's, and its conduction-band bottom 0.15 eV above r²SCAN+rVV10's, whose gap is 0.51 eV with the supercell's settings. These values leave out spin–orbit coupling, which narrows the ground state's gap by 0.23 eV. Unless it is said below, a deep level stays put while those edges move, so its depth changes by that edge's shift.", "The level (0/−1) is shallow: no deeper state of its hole was found by a search that began in PBEsol, and a hydrogen-like model with a calculated band mass of 0.44 free-electron masses binds it by roughly 0.032 eV.", "At a charge of −1, it has 3 Sb at 2.76 Å and 1 Te at 2.81 Å, where In had 3 Sb at 2.81 Å and 1 Te at 2.85 Å.", "These energies put the crystal 17 meV per atom above its competing phases of other formulas, which is within the functional's error, so it is taken as level with them, which narrows the chemical potentials' range or fixes them.", "With the Fermi level less than 0.07 eV below the conduction-band bottom its energy is below zero, so it would form until it had pushed the Fermi level back."]}, "run_times": {"this_property": ["Our DFT code, r²SCAN single point, 2 runs (4 atoms): 4 s (64 k-points) and 8 s (256 k-points) on 4 vCPUs (Intel Xeon 6975P-C).", "Our DFT code, r²SCAN single point with band energies, 3 runs (4 atoms, 196 k-points): from 5 s (bands at 3 k-points) to 24 s (bands at 98 k-points) on 4 vCPUs, summing to 34 s.", "Our DFT code, HSE06 single point (4 atoms, 108 k-points): 27 s on 16 vCPUs (AMD EPYC).", "Our DFT code, r²SCAN DFPT Γ-point phonons, permittivity and Born charges with their ground state (4 atoms, 256 k-points, further k-points of its own for the field's response): 2.1 min on 4 vCPUs (Intel Xeon 6975P-C).", "pydefect, finite-size charge corrections, 7 runs: 2 s each on 4 vCPUs (AMD EPYC), summing to 14 s.", "Its runs, timed or not, include those on the perfect crystal, and any on an element, but not those behind its hull of competing phases."]}}